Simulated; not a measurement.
{"material": "amorphous Ge₃₂Si₂₆Ti₂₂Ta₂₀ oxide", "family": "optical oxide films and glasses", "design": {"base": "Ge", "second": "Ti", "second_percent": 22, "third": "Ta", "third_percent": 20, "fourth": "Si", "fourth_percent": 26}, "nominal_atomic_percent": {"Ge": 10.32, "O": 67.74, "Si": 8.39, "Ta": 6.45, "Ti": 7.1}, "method": "One cell of this glass, which learned potentials quenched from the melt and DFT then relaxed. One cell's values scatter about the glass's. Springs kept the hot anions from pairing. So fast a quench leaves more disorder than a real glass has, and the composition may really crystallise or unmix. VASP then calculated the cells in r²SCAN+rVV10 at one k-point, without spin. A cell counts as relaxed if no force is over 0.15 eV/Å. A learned potential proposes how the ions follow a strain or a field, and directions in which it slides are pinned. That can leave one cell's modulus a fifth too high. The moduli are Voigt's averages, an upper bound. Neighbours are counted within 1.32 times the cation's usual distance to its three nearest anions, and their means are over the cations. The mean bond length averages each kind of bond's median. The formation energy is from the elements' crystals and molecules, whose runs had their own cutoff and k-meshes, with no correction. The electrons' responses are plain r²SCAN's. The spectrum is of independent electrons on a finer mesh, with the empty bands raised by HSE06's shift. Tauc's line is fitted where α is 30,000 to 200,000 per cm, and no gap is given where it ends well below the cells' lowest transitions. The index is at 633 nm, from ε∞ in a finite field, with that spectrum's dispersion.", "check_against_measurements": {"summary": "Against measurements on dense films and bulk glasses of oxides and oxynitrides, this method's mean error, and its root-mean-square error in a change, were: density 1% low and 5% (45 cases); Young's modulus 18% low and 21% (29 cases); index 1% high and 3% (34 cases); dielectric constant κ 3% low and 37% (76 cases); Tauc gap 13% low and 23% (31 cases, and 1 with no value). Over amorphous materials of all sorts, they were 1% high and 2% for 50 bond lengths, and 1% high and 13% for 53 coordination numbers. No formation energy or thermal conductivity was compared.", "properties": {"density": {"bar": "met", "least_change_taken_as_resolved": "12%"}, "Young's modulus": {"bar": "missed, with an error in a change of 21% (23% among films), against a bar of 11% and 64% for predicting no change", "least_change_taken_as_resolved": "26%"}, "refractive index": {"bar": "missed, with an error in a change of 4.1% among films, against a bar of 3.5% and 19% for predicting no change", "least_change_taken_as_resolved": "7%"}, "dielectric constant κ": {"bar": "missed, with an error in a change of 37% (45% among films), against a bar of 15% and 90% for predicting no change", "least_change_taken_as_resolved": "57%"}, "Tauc gap": {"bar": "missed, with an error in a change of 23%, against a bar of 9% and 39% for predicting no change", "least_change_taken_as_resolved": "26%"}, "mean bond length": {"bar": "missed, with an error in a change of 2.7% among films, against a bar of 2% and 22% for predicting no change", "least_change_taken_as_resolved": "4%"}, "mean coordination number": {"bar": "missed, with an error in a change of 13% (15% among films), against a bar of 10% and 69% for predicting no change", "least_change_taken_as_resolved": "17%"}}}, "atoms_in_the_cell": {"Ge": 10, "O": 65, "Si": 8, "Ta": 6, "Ti": 7}, "density_g_per_cm3": 4.144, "youngs_modulus_gpa": 78.088, "mean_coordination": 4.548, "mean_bond_length_angstrom": 1.795, "formation_energy_ev_per_atom": -2.639, "static_dielectric_constant": 8.847, "refractive_index": 1.815, "tauc_gap_ev": 4.668, "bulk_modulus_gpa": 56.118, "shear_modulus_gpa": 30.79, "electronic_dielectric_constant": 3.192, "hse06_gap_between_levels_at_gamma_ev": 4.6, "failures": [], "structure_from_the_learned_potential": {"cubic_cell_side_angstrom": 11.143, "positions_angstrom": {"Ge": [[0.651, 7.535, 5.762], [9.956, 2.01, 3.849], [5.258, 1.823, 6.265], [8.237, 2.251, 6.625], [3.801, 0.031, 8.094], [0.908, 5.512, 3.728], [8.231, 10.704, 8.553], [4.152, 2.601, 2.681], [0.879, 7.785, 1.588], [9.937, 9.687, 4.177]], "O": [[6.958, 1.285, 1.032], [2.405, 7.564, 5.661], [0.102, 9.053, 5.076], [4.825, 2.925, 1.094], [1.409, 7.064, 3.06], [1.227, 9.457, 8.596], [9.062, 1.496, 5.296], [8.4, 3.057, 10.538], [8.769, 6.039, 2.676], [6.383, 7.867, 2.617], [1.897, 2.891, 6.876], [9.873, 10.274, 8.436], [6.513, 9.853, 0.449], [11.001, 6.142, 4.997], [3.32, 5.48, 11.115], [7.25, 9.385, 7.843], [2.386, 5.427, 7.301], [5.036, 3.719, 3.691], [0.726, 0.534, 6.8], [2.323, 4.917, 4.567], [4.284, 9.221, 3.759], [0.271, 9.408, 1.847], [10.611, 7.889, 9.802], [4.844, 5.004, 6.013], [0.165, 7.358, 7.413], [3.611, 10.648, 0.32], [4.797, 10.134, 9.078], [3.621, 10.473, 6.502], [10.232, 0.085, 3.434], [2.442, 2.469, 0.089], [8.624, 9.908, 5.352], [9.598, 5.412, 10.007], [7.628, 0.341, 9.929], [3.113, 3.687, 9.041], [2.508, 3.104, 2.616], [4.876, 1.434, 7.91], [4.442, 7.797, 10.518], [7.038, 5.184, 4.318], [10.343, 1.975, 2.053], [4.412, 0.898, 3.057], [9.008, 3.53, 3.731], [5.833, 0.222, 5.411], [2.346, 7.943, 0.694], [5.677, 3.796, 10.19], [10.659, 1.706, 9.075], [7.686, 0.625, 7.24], [7.247, 4.181, 1.821], [0.457, 4.247, 8.589], [2.001, 7.08, 9.417], [11.142, 3.389, 11.098], [8.526, 7.469, 0.27], [0.516, 11.06, 10.728], [8.957, 3.285, 7.786], [4.725, 6.508, 4.085], [10.928, 6.646, 0.864], [2.417, 0.593, 9.064], [6.192, 8.478, 5.228], [1.352, 0.891, 1.641], [9.102, 8.704, 3.02], [2.039, 0.139, 4.394], [9.066, 10.768, 0.871], [0.311, 4.442, 2.516], [6.636, 2.851, 6.104], [0.378, 2.42, 4.552], [3.751, 1.771, 5.372]], "Si": [[7.571, 11.084, 0.367], [9.879, 6.807, 10.756], [0.746, 7.94, 8.803], [5.359, 8.001, 3.852], [8.064, 4.668, 3.16], [5.456, 5.026, 4.527], [3.018, 7.025, 10.681], [1.934, 4.046, 7.993]], "Ta": [[6.973, 9.945, 6.069], [0.886, 2.902, 1.53], [10.044, 3.573, 9.472], [3.8, 10.943, 4.529], [0.387, 0.1, 8.609], [6.833, 3.08, 0.373]], "Ti": [[10.813, 11.06, 1.412], [4.872, 9.545, 10.77], [8.12, 7.585, 2.049], [2.231, 0.628, 11.122], [3.857, 3.799, 10.661], [1.585, 1.646, 5.626], [3.183, 5.894, 5.796]]}}, "structure_relaxed_by_dft": {"cubic_cell_side_angstrom": 11.099, "positions_angstrom": {"Ge": [[0.642, 7.5, 5.767], [9.923, 1.971, 3.832], [5.226, 1.811, 6.18], [8.198, 2.237, 6.597], [3.774, 0.039, 8.038], [0.883, 5.471, 3.743], [8.19, 10.646, 8.505], [4.135, 2.577, 2.673], [0.887, 7.769, 1.62], [9.893, 9.648, 4.17]], "O": [[6.941, 1.289, 1.044], [2.399, 7.557, 5.639], [0.084, 9.029, 5.108], [4.822, 2.922, 1.092], [1.401, 7.025, 3.088], [1.259, 9.433, 8.575], [9.115, 1.475, 5.341], [8.394, 3.053, 10.518], [8.798, 6.003, 2.705], [6.354, 7.784, 2.601], [1.914, 2.923, 6.807], [9.84, 10.243, 8.359], [6.482, 9.807, 0.452], [10.932, 6.102, 5.015], [3.305, 5.452, 0.026], [7.227, 9.305, 7.823], [2.403, 5.464, 7.301], [5.054, 3.65, 3.702], [0.754, 0.549, 6.752], [2.304, 4.89, 4.592], [4.235, 9.135, 3.692], [0.297, 9.393, 1.903], [10.554, 7.922, 9.792], [4.828, 4.947, 6.013], [0.157, 7.326, 7.416], [3.616, 10.593, 0.297], [4.799, 10.104, 9.005], [3.587, 10.419, 6.449], [10.181, 0.098, 3.428], [2.463, 2.457, 0.098], [8.538, 9.86, 5.302], [9.57, 5.423, 9.958], [7.6, 0.341, 9.886], [3.086, 3.682, 9.011], [2.506, 3.13, 2.61], [4.821, 1.464, 7.835], [4.43, 7.748, 10.427], [7.023, 5.177, 4.322], [10.299, 1.959, 2.015], [4.373, 0.861, 2.999], [8.932, 3.463, 3.734], [5.785, 0.2, 5.358], [2.367, 7.921, 0.736], [5.665, 3.795, 10.128], [10.622, 1.718, 9.03], [7.61, 0.617, 7.21], [7.216, 4.209, 1.816], [0.449, 4.25, 8.517], [1.959, 7.035, 9.43], [0.031, 3.401, 11.037], [8.461, 7.432, 0.269], [0.505, 11.039, 10.692], [8.885, 3.29, 7.768], [4.685, 6.434, 4.071], [10.882, 6.644, 0.878], [2.412, 0.617, 9.032], [6.12, 8.389, 5.217], [1.365, 0.894, 1.65], [9.082, 8.667, 2.995], [1.991, 0.119, 4.346], [9.033, 10.706, 0.874], [0.272, 4.434, 2.51], [6.617, 2.833, 6.016], [0.408, 2.439, 4.467], [3.706, 1.755, 5.29]], "Si": [[7.541, 11.039, 0.371], [9.836, 6.813, 10.726], [0.74, 7.926, 8.796], [5.318, 7.929, 3.826], [8.046, 4.65, 3.164], [5.446, 4.973, 4.531], [3.006, 6.992, 10.665], [1.934, 4.061, 7.94]], "Ta": [[6.9, 9.868, 6.053], [0.885, 2.903, 1.524], [10.003, 3.588, 9.424], [3.749, 10.855, 4.467], [0.394, 0.116, 8.558], [6.812, 3.084, 0.378]], "Ti": [[10.781, 11.028, 1.394], [4.866, 9.491, 10.693], [8.1, 7.525, 2.057], [2.243, 0.628, 11.081], [3.861, 3.796, 10.61], [1.597, 1.664, 5.568], [3.193, 5.892, 5.783]]}}, "run_times": ["melt and quench on the learned potential PET-MAD-S 1.6 (with VASP's single points, to correct its pressure), 6 runs (96 to 103 atoms): 7,819 to 9,837 s each on 4 vCPUs (AMD EPYC).", "r²SCAN+rVV10 relaxation in VASP, 6 runs (96 to 103 atoms): 1,436 to 5,153 s each on 16 vCPUs (AMD EPYC, Intel Xeon).", "r²SCAN response to a field in VASP, 4 runs (96 to 99 atoms): 1,287 to 2,978 s each on 16 vCPUs (AMD EPYC, Intel Xeon).", "r²SCAN+rVV10 force constants in VASP, 4 runs (96 to 99 atoms): 926 to 1,595 s each on 16 vCPUs (AMD EPYC).", "r²SCAN+rVV10 elastic constants in VASP, 6 runs (96 to 103 atoms): 1,757 to 2,960 s each on 16 vCPUs (AMD EPYC, Intel Xeon).", "HSE06 levels in VASP, 4 runs (96 to 99 atoms): 237 to 378 s each on 16 vCPUs (AMD EPYC, Intel Xeon).", "r²SCAN optical spectrum in VASP, 4 runs (96 to 99 atoms): 547 to 957 s each on 16 vCPUs (AMD EPYC, Intel Xeon).", "r²SCAN response to a field in VASP (again, by damped steps, as the Born charges had missed their sum rule), 2 runs (96 to 99 atoms): 1,726 to 1,823 s each on 16 vCPUs (Intel Xeon)."]}